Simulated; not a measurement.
{"formula": "Sc4Hf2Sn3N3", "space_group": "C2/c", "property": "plasma frequency and Fermi velocity", "method": {"name": "r²SCAN", "program": "The DFT code and BoltzTraP2 26.3.1", "known_error": "In our tests on 28 metals, its plasma frequencies missed the measured ones by 13% in the median and were mostly too high, most of all in the magnets Fe and FeSn, at 1.7 and 2.6 times the measured."}, "notes": ["BoltzTraP2 interpolated the bands from 8807 irreducible k-points. The sums over the Fermi surface are at 300 K, without spin–orbit coupling. The plasma frequency is Drude's, unscreened. All electrons are taken to have one mean free path λ, which isn't calculated. Correlations that make electrons heavier are left out."], "structure": {"cell": {"a": 9.888, "b": 5.712, "c": 14.679, "beta": 103.04}, "sites": [["Sc", "8f", 0.1113, 0.0788, 0.0835], ["Sc", "8f", 0.2199, 0.0861, 0.4165], ["Hf", "8f", 0.0584, 0.4147, 0.9191], ["Sn", "4e", 0, 0.9115, 0.25], ["Sn", "8f", 0.1637, 0.4198, 0.2492], ["N", "4c", 0.25, 0.25, 0], ["N", "8f", 0.0816, 0.2547, 0.4999]], "relaxed_in": "r²SCAN", "starting_structure": "a calculated one from the Open Quantum Materials Database"}, "values": {"plasma_frequency_eV": 3.98, "rms_fermi_velocity_1e5_m_per_s": 5.55, "resistivity_times_mean_free_path_1e-16_ohm_m2": 18.9, "lowest_plasma_frequency_eV": 2.5, "highest_plasma_frequency_eV": 4.55, "resistivity_times_mean_free_path_along_best_axis_1e-16_ohm_m2": 15.4, "resistivity_times_mean_free_path_along_worst_axis_1e-16_ohm_m2": 34.8}, "ground_state": {"method": "r²SCAN", "program": "dft", "energy_above_hull_meV_per_atom": 58, "magnetic_order": "none"}, "notes_on_the_results": {"notes": ["The plasma frequency is 4.55 eV along b, 4.54 along a and 2.50 normal to the ab plane, with a root mean square of 3.98. On their own k-mesh, these sums have 0.33 states per eV and atom at the Fermi level.", "The resistivity times λ is 15.4 × 10⁻¹⁶ Ω m² along b, 15.5 along a and 34.8 normal to the ab plane, with a harmonic mean of 18.9."]}, "run_times": {"this_property": ["r²SCAN single point with band energies, 19 runs (24 atoms, 120 k-points): from 24 s (bands at 57 k-points) to 7.1 min (bands at 1,258 k-points) on 16 vCPUs, summing to 56 min.", "BoltzTraP2, band interpolation and Boltzmann transport, 5 runs (24 atoms, 8 bands): from 2 s (57 irreducible k-points) to 25 s (2,913 irreducible k-points) on 4 vCPUs (AMD EPYC), summing to 37 s.", "BoltzTraP2, band interpolation and Boltzmann transport (24 atoms, 8 bands, 8,807 irreducible k-points): 3.3 min on 32 vCPUs (Intel Xeon).", "Together these used 17 vCPU-hours."]}}